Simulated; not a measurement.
{"formula": "Sc3GaO", "space_group": "P6_3/mmc", "property": "relaxed structure and formation energy", "method": {"name": "r²SCAN", "program": "dft", "known_error": "On compounds other than oxides and halides in our tests, it missed measured formation enthalpies by 0.06 eV per atom and volumes by 1.6% on average. Its competing phases and elements may have used any of our builds. Put on one zero, their energies agreed within 0.13 meV per atom in nine of ten, but about one magnetic run in fifty ended in another state."}, "notes": ["A learned potential took the relaxation's first steps, and DFT finished it. No distortion of lower symmetry was looked for, except any that an order of spins or orbitals brings, so the crystal may be unstable against one.", "The hull is built from a list of measured and predicted phases of these elements, in the same method. Most of those were relaxed by a learned potential and then loosely by DFT, which in a few left the potential's cell as it was.", "In our tests the cohesive energies of 22 transition metals missed by 0.4 eV per atom on average, and a compound carries its elements' errors in proportion.", "The states at the Fermi level are averaged over about 0.1 eV.", "The formation energy is relative to hcp Sc (ferromagnetic in r²SCAN, unlike the real metal; the moments lower that metal by about 40 meV per Sc atom), α-Ga and O₂ molecules.", "r²SCAN can give a metal moments that are too large, or that the real one lacks, and can choose the wrong order."], "caution": "Some of these results are doubtful; see the notes after them.", "values": {"formation_energy_eV_per_atom": -1.611, "energy_above_hull_meV_per_atom": 28, "cohesive_energy_eV_per_atom": 5.16, "band_gap_eV": 0.0, "states_at_fermi_level_per_eV_per_atom": 0.59, "unenhanced_sommerfeld_coefficient_mJ_per_K2_per_mol_of_atoms": 1.39, "density_g_per_cm3": 4.41, "volume_Å3_per_atom": 16.62, "magnetic_order": "ferromagnetic", "kind_of_order_is_decided_in_this_method": true, "net_moment_μB_per_formula_unit": 1.29, "dimensions_of_bonding": 3, "is_polar": false, "nearest_neighbours_Å": {"Sc–O": 2.2, "Sc–Ga": 3.06}, "neighbours": {"Sc": "2 O at 2.20 Å (71° apart), 8 Sc (2 at 3.02, 2 at 3.09 and 4 at 3.13 Å) and 4 Ga (2 at 3.06 and 2 at 3.10 Å)", "Ga": "12 Sc (6 at 3.06 and 6 at 3.10 Å) [anticuboctahedron]", "O": "6 Sc at 2.20 Å [OSc₆ octahedron]"}, "lowest_mixture_of_other_formulas": [{"formula": "Sc2Ga", "space_group": "P6_3/mmc", "share_of_atoms": 0.6, "formation_energy_eV_per_atom": -0.543, "structure_is_by_analogy": true}, {"formula": "Sc2O3", "space_group": "Ia-3", "share_of_atoms": 0.333, "formation_energy_eV_per_atom": -3.857, "structure_is_from": "the Materials Project"}, {"formula": "Sc", "share_of_atoms": 0.067}], "energy_above_that_mixture_meV_per_atom": 1}, "structure": {"cell": {"a": 6.114, "c": 5.132}, "sites": [["Sc", "6h", 0.8315, 0.663, 0.25], ["Ga", "2c", "1/3", "2/3", 0.25], ["O", "2a", 0, 0, 0]], "relaxed_in": "r²SCAN", "before_relaxation": {"source": "a calculated one from the Alexandria database", "space_group": "P6_3/mmc", "cell": {"a": 6.156, "c": 5.146}, "sites": [["Sc", "6h", 0.8316, 0.6632, 0.25], ["Ga", "2c", "1/3", "2/3", 0.25], ["O", "2a", 0, 0, 0]]}}, "notes_on_the_results": {"notes": ["The crystal lies 28 meV per atom above another structure of this formula, one from OQMD in space group Pm-3m. That structure has a formation energy of −1.639 eV per atom and 16.3 Å³ per atom, and is listed with 5 atoms in its primitive cell. On its own mesh of k-points, that structure's gap is zero in r²SCAN."]}, "run_times": {"relaxation_and_ground_state": ["The learned potential PET-MAD, first guess at the structure, which DFT may not use (10 atoms): 14 s on 4 vCPUs (Intel Xeon).", "r²SCAN single point, 6 runs (10 atoms): from 9 s (80 k-points, spin-polarised) to 26 s (640 k-points, spin-polarised) on 4 vCPUs (AMD EPYC), summing to 99 s.", "r²SCAN single point, 10 runs (spin-polarised): from 11 s (20 atoms, 196 k-points, light settings) to 28 s (20 atoms, 320 k-points) on 16 vCPUs, summing to 2.9 min.", "r²SCAN relaxation, 2 runs (spin-polarised, 5 steps): 14 s (10 atoms, 288 k-points) and 20 s (20 atoms, 120 k-points) on 16 vCPUs (AMD EPYC).", "r²SCAN single point with band energies (10 atoms, 640 k-points, bands at 136 k-points, spin-polarised): 14 s on 16 vCPUs (AMD EPYC).", "Together these used 67 vCPU-minutes."]}}